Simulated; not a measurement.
{"formula": "HfPtCu", "space_group": "Cmcm", "property": "relaxed structure and formation energy", "method": {"name": "r²SCAN", "program": "dft", "known_error": "On alloys and other crystals with few anions or none in our tests, it missed measured formation enthalpies by 0.05 eV per atom and volumes by 1.5% on average. Its competing phases and elements may have used one too. Put on one zero, their energies agreed within 0.13 meV per atom in nine of ten, but about one magnetic run in fifty ended in another state."}, "notes": ["A learned potential took the relaxation's first steps, and DFT finished it. No distortion of lower symmetry was looked for, except any that an order of spins or orbitals brings, so the crystal may be unstable against one.", "The values with spin–orbit coupling rest on a further run, with no atom moved. All the others leave it out.", "The hull is built from a list of measured and predicted phases of these elements, in the same method. Most of those were relaxed by a learned potential and then loosely by DFT, which in a few left the potential's cell as it was.", "In our tests the cohesive energies of 22 transition metals missed by 0.4 eV per atom on average, and a compound carries its elements' errors in proportion.", "The states at the Fermi level are averaged over about 0.1 eV.", "The formation energy is relative to hcp Hf, fcc Pt and fcc Cu."], "caution": "Some of these results are doubtful; see the notes after them.", "structure": {"cell": {"a": 4.276, "b": 9.009, "c": 5.117}, "sites": [["Hf", "4c", 0, 0.2883, 0.25], ["Pt", "4c", 0, 0.603, 0.25], ["Cu", "4a", 0, 0, 0]], "relaxed_in": "r²SCAN", "before_relaxation": {"source": "a guess, made by putting other elements into another crystal's structure, and relaxing or resizing it with learned potentials", "space_group": "Cmcm", "cell": {"a": 4.245, "b": 9.069, "c": 5.117}, "sites": [["Hf", "4c", 0, 0.29, 0.25], ["Pt", "4c", 0, 0.6036, 0.25], ["Cu", "4a", 0, 0, 0]]}}, "values": {"formation_energy_eV_per_atom": -0.825, "energy_above_hull_meV_per_atom": 0, "cohesive_energy_eV_per_atom": 6.14, "band_gap_eV": 0.0, "states_at_fermi_level_per_eV_per_atom": 0.36, "unenhanced_sommerfeld_coefficient_mJ_per_K2_per_mol_of_atoms": 0.84, "density_g_per_cm3": 14.73, "volume_Å3_per_atom": 16.43, "magnetic_order": "none", "formation_energy_with_spin_orbit_eV_per_atom": -0.826, "band_gap_with_spin_orbit_eV": 0.0, "states_at_fermi_level_with_spin_orbit_per_eV_per_atom": 0.35, "dimensions_of_bonding": 3, "is_polar": false, "nearest_neighbours_Å": {"Cu–Cu": 2.56, "Pt–Cu": 2.66, "Hf–Pt": 2.71}, "neighbours": {"Hf": "5 Pt (2 at 2.71, 2 at 2.74 and 1 at 2.83 Å), 6 Cu (2 at 2.90 and 4 at 3.14 Å) and 4 Hf at 3.41 Å", "Pt": "4 Cu at 2.66 Å, 5 Hf (2 at 2.71, 2 at 2.74 and 1 at 2.83 Å) and 2 Pt at 3.16 Å", "Cu": "2 Cu at 2.56 Å, 4 Pt at 2.66 Å and 6 Hf (2 at 2.90 and 4 at 3.14 Å)"}, "lowest_mixture_of_other_formulas": [{"formula": "HfPt", "space_group": "Cmcm", "share_of_atoms": 0.5, "formation_energy_eV_per_atom": -1.221, "structure_is_from": "the Materials Project"}, {"formula": "HfPtCu4", "space_group": "F-43m", "share_of_atoms": 0.5, "formation_energy_eV_per_atom": -0.426, "structure_is_from": "Alexandria"}], "energy_above_that_mixture_meV_per_atom": -2}, "notes_on_the_results": {"notes": ["Learned potentials relaxed some other structures of this formula and put them higher, and DFT didn't calculate them, so one may still be lower. The nearest is in space group I4mm, and is estimated to lie about 45 meV per atom higher.", "The relaxed crystal is itself among the listed phases, one built by analogy with a form of HfCoCu.", "No lower state came from starting with parallel spins."]}, "run_times": {"relaxation_and_ground_state": ["The learned potential PET-MAD, first guess at the structure, which DFT may not use (6 atoms): 9 s on 4 vCPUs (Intel Xeon).", "r²SCAN single point, 5 runs (6 atoms): from 11 s (96 k-points, spin-polarised) to 25 s (960 k-points) on 4 vCPUs (AMD EPYC), summing to 80 s.", "r²SCAN relaxation (6 atoms, 384 k-points, 6 steps): 32 s on 4 vCPUs (Intel Xeon).", "r²SCAN relaxation (6 atoms, 960 k-points, 4 steps): 12 s on 16 vCPUs (AMD EPYC).", "r²SCAN single point with band energies (6 atoms, 480 k-points, bands at 357 k-points): 10 s on 16 vCPUs (AMD EPYC).", "r²SCAN single point with density of states (6 atoms, 300 k-points, 2,400-point k-mesh for the density of states): 10 s on 16 vCPUs (AMD EPYC).", "r²SCAN+SOC single point with density of states (6 atoms, 300 k-points, 2,400-point k-mesh for the density of states): 30 s on 16 vCPUs (AMD EPYC).", "Together these used 25 vCPU-minutes."]}}